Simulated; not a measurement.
{"series": "Co on C's site in 3C-SiC, at each charge, as a scatterer of heat", "what_changes": "the charge", "about": "These values are gathered from the members' own records, and the series may have further members that aren't given here. A pair of members is compared in the methods that have both. The methods disagree on it if two put it in opposite orders, each by more than any stated margin, and it's otherwise too close to tell if one is within that margin. Signs are counted likewise. A percentage is null where the mean size is within the margin. Agreement between methods doesn't show that they're right.", "quantities": [{"quantity": "the thermal resistivity that 1e20 defects per cm³ add at 300 K, in m K/kW", "methods_and_checks": ["Each value is from VASP's force constants in that method, our T-matrix for one defect, and phono3py's Boltzmann equation, with our own sum over the three lowest branches. HSE06 and PBEsol take part of their force constants from r²SCAN, so the three aren't independent. Scattering by free carriers is left out, and for dopants that give them the measured added resistivity is typically four times r²SCAN's. For other impurities r²SCAN's is typically off by a factor of 1.6, either way. Both missed our pass mark of 1.5. Defects nearly always lower the conductivity, so the tally of signs says little here."], "members": [{"member": "a charge of +2", "note": "It's rough in every method, for a reason that its own record gives. In r²SCAN the guest has moved 1.4 Å off the site of the C that it replaces, so it isn't a plain substitution, and is more like an interstitial beside a vacancy.", "r²SCAN": 6.53, "HSE06": 6.17, "PBEsol": 5.38}, {"member": "a charge of +1", "note": "It's rough in HSE06 and PBEsol, for a reason that its own record gives. In r²SCAN the guest has moved 1.2 Å off the site of the C that it replaces, so it isn't a plain substitution, and is more like an interstitial beside a vacancy.", "r²SCAN": 4.83, "HSE06": 5.11, "PBEsol": 6.4}], "agreement": {"all methods": {"on_each_member's_sign": {"agree": 2, "disagree": 0}, "on_each_pair's_order": {"agree": 0, "disagree": 1}}, "HSE06 against r²SCAN": {"on_each_member's_sign": {"agree": 2, "disagree": 0}, "on_each_pair's_order": {"agree": 1, "disagree": 0}, "mean_difference": -0.04, "mean_absolute_difference_as_percent_of_the_mean_size": 5.6, "mean_absolute_difference_in_changes_between_members_as_percent_of_their_mean_size": 37.6}, "PBEsol against r²SCAN": {"on_each_member's_sign": {"agree": 2, "disagree": 0}, "on_each_pair's_order": {"agree": 0, "disagree": 1}, "mean_difference": 0.21, "mean_absolute_difference_as_percent_of_the_mean_size": 23.9, "mean_absolute_difference_in_changes_between_members_as_percent_of_their_mean_size": 160.0}}}, {"quantity": "the fall in the conductivity, as a mean over directions, at 300 K with 1e20 defects per cm³, in per cent", "methods_and_checks": ["Each value is from VASP's force constants in that method, our T-matrix for one defect, and phono3py's Boltzmann equation, with our own sum over the three lowest branches. HSE06 and PBEsol take part of their force constants from r²SCAN, so the three aren't independent. Scattering by free carriers is left out, and for dopants that give them the measured added resistivity is typically four times r²SCAN's. For other impurities r²SCAN's is typically off by a factor of 1.6, either way. Both missed our pass mark of 1.5. Defects nearly always lower the conductivity, so the tally of signs says little here."], "members": [{"member": "a charge of +2", "note": "It's rough in every method, for a reason that its own record gives. In r²SCAN the guest has moved 1.4 Å off the site of the C that it replaces, so it isn't a plain substitution, and is more like an interstitial beside a vacancy.", "r²SCAN": 75.7, "HSE06": 76.1, "PBEsol": 71.3}, {"member": "a charge of +1", "note": "It's rough in HSE06 and PBEsol, for a reason that its own record gives. In r²SCAN the guest has moved 1.2 Å off the site of the C that it replaces, so it isn't a plain substitution, and is more like an interstitial beside a vacancy.", "r²SCAN": 69.7, "HSE06": 72.6, "PBEsol": 74.8}], "agreement": {"margin": 1.0, "all methods": {"on_each_member's_sign": {"agree": 2, "disagree": 0}, "on_each_pair's_order": {"agree": 0, "disagree": 1}}, "HSE06 against r²SCAN": {"on_each_member's_sign": {"agree": 2, "disagree": 0}, "on_each_pair's_order": {"agree": 1, "disagree": 0}, "mean_difference": 1.65, "mean_absolute_difference_as_percent_of_the_mean_size": 2.3, "mean_absolute_difference_in_changes_between_members_as_percent_of_their_mean_size": 41.7}, "PBEsol against r²SCAN": {"on_each_member's_sign": {"agree": 2, "disagree": 0}, "on_each_pair's_order": {"agree": 0, "disagree": 1}, "mean_difference": 0.35, "mean_absolute_difference_as_percent_of_the_mean_size": 6.5, "mean_absolute_difference_in_changes_between_members_as_percent_of_their_mean_size": 158.3}}}, {"quantity": "the guest's mean stiffness against being moved alone, as a change in per cent from that of the atom that it replaces", "methods_and_checks": ["Each value is from VASP's force constants in that method, our T-matrix for one defect, and phono3py's Boltzmann equation, with our own sum over the three lowest branches. HSE06 and PBEsol take part of their force constants from r²SCAN, so the three aren't independent. Scattering by free carriers is left out, and for dopants that give them the measured added resistivity is typically four times r²SCAN's. For other impurities r²SCAN's is typically off by a factor of 1.6, either way. Both missed our pass mark of 1.5."], "members": [{"member": "a charge of +2", "note": "It's rough in every method, for a reason that its own record gives. In r²SCAN the guest has moved 1.4 Å off the site of the C that it replaces, so it isn't a plain substitution, and is more like an interstitial beside a vacancy.", "r²SCAN": -33.0, "HSE06": -35.0, "PBEsol": -32.0}, {"member": "a charge of +1", "note": "It's rough in HSE06 and PBEsol, for a reason that its own record gives. In r²SCAN the guest has moved 1.2 Å off the site of the C that it replaces, so it isn't a plain substitution, and is more like an interstitial beside a vacancy.", "r²SCAN": -25.0, "HSE06": -27.0, "PBEsol": -29.0}], "agreement": {"margin": 2.0, "all methods": {"on_each_member's_sign": {"agree": 2, "disagree": 0}, "on_each_pair's_order": {"agree": 1, "disagree": 0}}, "HSE06 against r²SCAN": {"on_each_member's_sign": {"agree": 2, "disagree": 0}, "on_each_pair's_order": {"agree": 1, "disagree": 0}, "mean_difference": -2.0, "mean_absolute_difference_as_percent_of_the_mean_size": 6.9, "mean_absolute_difference_in_changes_between_members_as_percent_of_their_mean_size": 0.0}, "PBEsol against r²SCAN": {"on_each_member's_sign": {"agree": 2, "disagree": 0}, "on_each_pair's_order": {"agree": 1, "disagree": 0}, "mean_difference": -1.5, "mean_absolute_difference_as_percent_of_the_mean_size": 8.6, "mean_absolute_difference_in_changes_between_members_as_percent_of_their_mean_size": 62.5}}}]}